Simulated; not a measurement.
{"subject": "Diffusion of one V adatom on Ge(100)-(2×1), with one H on each dimer atom", "series": ["Adatoms on Ge(100)-(2×1), with one H on each dimer atom, in which the adatom changes"], "substrate": "The cell has Ge₅₆H₂₄ and one adatom, in 11.31 × 11.31 Å at 90°, and is 26.2 Å high. The slab was cut from the bulk crystal, with 7 atomic layers and an H-capped back. The lowest 2 layers and their H are held. Its lattice constants are r²SCAN+rVV10's. The clean slab was relaxed in each semilocal method, also from one random shake, which found nothing lower by over 0.02 eV.", "method": {"r²SCAN+rVV10": "Plane-wave PAW in the DFT code, with a cutoff of 510 eV (the middle of a smooth one), 2 × 2 k-points shifted off Γ, Gaussian smearing of 0.01 eV extrapolated to zero, and a dipole correction. Spin is collinear, with a free moment. Each site and saddle is converged to 0.03 eV/Å on DFT's own forces, and each saddle's DFT curvature along its path is negative or nearly zero, unless a doubt says otherwise. Forces had an SCF tolerance of 1e-6 eV an atom, which is looser than the default. Each energy had the default, and the program's search for lower electronic states.", "rev-vdW-DF2": "Converged in the same way in the same cell, with a cutoff of 510 eV. Its points began at r²SCAN+rVV10's, and it had no search of its own for other sites or paths.", "PBEsol": "Converged in the same way in the same cell, with a cutoff of 510 eV. Its points began at r²SCAN+rVV10's, and it had no search of its own for other sites or paths.", "HSE06+D3(BJ)": "Single points on r²SCAN+rVV10's structures, at 510 eV, with the search for lower electronic states. D3 has its published weights, under which its coefficients can jump along a path, so the barriers are HSE06's without it. Only each route's highest saddle was repeated.", "search": "The learned potential PET-OMat-S v1.0.0, corrected to this case's 601 r²SCAN+rVV10 points, proposed the structures. From 16 unlike places it found 36 sites and traced 72 paths between sites. Exchange with the surface's atoms isn't covered. Every energy here is DFT's, but which sites a saddle joins, and the stability of each point in other directions, rest on that corrected potential. Two uncorrected potentials also relaxed starts on and between the surface's caps. DFT tried 4 proposals of theirs, which gave no site under the lowest until then. Routes that stop at a minimum beneath the surface weren't sought.", "left_out": "The energies have no zero-point or thermal part, and no spin–orbit coupling. The cell is neutral, and the surface has no defects but those named."}, "known_errors": ["Against 87 measured barriers on flat faces, mostly of metals, r²SCAN+rVV10's median error is 26% (0.08 eV), more often too high than too low, which misses our mark of 20%. Between cases that share an adatom or a substrate and differ by over 0.1 eV, it has the right order in 169 of 186 pairs, with a mean error of 47% of the mean difference. The measurements have errors too, and those of different laboratories sometimes differ severalfold. Only 9 of them aren't on metals (Ge(001), Si(001), TiO2(110), graphene), and there the median error is 31% (0.09 eV), or 26% in PBEsol.", "Against 26 measured adsorption energies of metal atoms, nearly all on metals, r²SCAN+rVV10's median error is 26% (0.53 eV; always guessing the measured median gives 15%), and it binds too strongly in 21. That misses our mark of 10%.", "A harder search from other starts, begun on another potential, was made for 19 random cases of this sort (4 slower ones, on the less symmetric faces above all, had not ended, and may do worse). It changed 1 of 18 barriers by over 0.03 eV (+0.12 eV), and 3 more had a value in only one of the searches. Rearranged structures are only met by chance, and it met one over 0.1 eV below the usual search's lowest in 4 of those cases. In one its lowest site was 0.1 eV (3%) lower.", "Thicker or wider slabs of this sort weren't tried with an adatom."], "meanings": "An adsorption energy is from the clean slab and the free atom, and is negative where the atom binds. A barrier for hopping is the highest saddle on the lowest route that was found from the adatom's lowest site to a copy of it, less that site's energy. A structure counts as rearranged, and not as a site, if an atom of the slab has left its place, or if the adatom lies over 2 Å below where it would touch the slab from above (by covalent radii). Hydrogen isn't counted in that height, and at a site the hydrogens may have turned, and one may have left its atom, by up to 4.2 Å.", "doubts": ["Some of these results are doubtful; see the notes after them."], "energies_eV": {"adsorption energy": {"r²SCAN+rVV10": -3.291, "rev-vdW-DF2": -3.803, "PBEsol": -4.051}, "adsorption energy in a structure with a surface bond to H opened": {"r²SCAN+rVV10": -2.322, "rev-vdW-DF2": -2.554, "PBEsol": -2.693}}, "not_found": ["rev-vdW-DF2 lacks a value where it didn't converge on such a point near the leading method's.", "PBEsol lacks a value where it didn't converge on such a point near the leading method's.", "r²SCAN+rVV10 has no barrier for hopping in any other direction, as its search was stopped before it had converged both the site and the saddle."], "agreement_between_methods": ["The barrier for hopping spans 0.217 eV among these 2 methods, or 15% of their mean size.", "The adsorption energy spans 0.891 eV among these 4 methods, or 25% of their mean size.", "The adsorption energy in a structure with a surface bond to H opened spans 0.371 eV among these 3 methods, or 15% of their mean size.", "They agree on the sign of each energy that more than one of them gives."], "rates_per_second": {"about": "At 25, 100, 250 and 400 °C, for crossing one copy of that saddle from the site that its barrier counts from, by transition-state theory with no tunnelling or recrossing. The prefactors haven't been checked against measurements, and an error of 0.1 eV in a barrier changes a rate 49-fold at 25 °C and 5.6-fold at 400 °C.", "hopping, in the easiest direction": {"prefactor": "6.2e12, 7.8e12, 1.1e13, 1.4e13 (assumed to be kT/h, so these rates may be tenfold off or more)", "r²SCAN+rVV10": "3.3e-11, 2.0e-6, 5.9e-1, 6.9e2", "fastest_over_slowest": "4.7e3, 8.5e2, 1.2e2, 42"}}, "sites_and_saddles_in_r²SCAN+rVV10": {"lowest site": {"nearest_neighbours_A": "2 H at 1.83, 2 Ge at 2.70, 4 Ge at 2.81, 2 Ge at 2.92", "height_over_the_clean_slab's_outermost_atom_A": -2.0, "most_displaced_atom_of_the_slab": "Ge, by 1.34 Å, with its neighbours 1 H at 1.67, 2 Ge at 2.56, 1 V at 2.70 Å", "adatom's_Bader_charge_e": 1.08, "adatom's_Hirshfeld_moment_muB": 2.47, "cell's_moment_muB": 3.0, "highest_filled_and_lowest_empty_level_at_the_sampled_k_points_from_the_vacuum_eV": {"r²SCAN+rVV10": [-4.71, -3.92]}, "atoms_around_the_adatom_A": "V 0.00 0.00 0.00; H 0.69 -0.69 1.55; H -0.69 0.69 1.55; Ge -1.79 1.79 0.95; Ge 1.79 -1.79 0.95; Ge -2.74 0.01 -0.63; Ge 0.01 -2.74 -0.63; Ge -0.01 2.74 -0.63; Ge 2.74 -0.01 -0.63; Ge 1.37 1.37 -2.19; Ge -1.36 -1.37 -2.19; Ge 0.00 0.00 -3.65"}, "saddle of the hop in the easiest direction": {"nearest_neighbours_A": "1 H at 1.70, 1 Ge at 2.42, 1 Ge at 2.53, 1 Ge at 2.63, 1 Ge at 2.68, 1 Ge at 2.78, 1 Ge at 2.80", "height_over_the_clean_slab's_outermost_atom_A": -0.96, "most_displaced_atom_of_the_slab": "H, by 2.11 Å, with its neighbours 1 V at 1.70 Å", "adatom's_Bader_charge_e": 1.11, "adatom's_Hirshfeld_moment_muB": 1.79, "cell's_moment_muB": 1.0, "highest_filled_and_lowest_empty_level_at_the_sampled_k_points_from_the_vacuum_eV": {"r²SCAN+rVV10": [-4.84, -4.47]}, "adatom's_rough_share_of_the_motion_along_the_path": 0.04, "atoms_around_the_adatom_A": "V 0.00 0.00 0.00; H 1.09 -0.64 1.13; Ge 0.22 -2.40 -0.26; Ge -2.51 0.18 -0.23; Ge 1.62 -0.91 -1.86; Ge 2.54 0.80 -0.23; Ge 0.67 2.65 -0.50; Ge -1.28 1.73 -1.78; H 0.25 3.09 0.92; Ge 0.12 0.38 -3.29; H 1.32 -3.37 0.21; H -3.44 1.20 0.48"}, "other site 1": {"energy_over_the_lowest_site_eV": 0.666, "nearest_neighbours_A": "1 H at 1.89, 1 Ge at 2.55, 1 Ge at 2.60, 1 Ge at 2.64, 1 Ge at 2.69, 1 Ge at 2.70, 1 Ge at 2.75", "height_over_the_clean_slab's_outermost_atom_A": -1.1, "most_displaced_atom_of_the_slab": "H, by 3.92 Å, with its neighbours 1 Ge at 1.63, 1 V at 1.89 Å", "adatom's_Bader_charge_e": 1.04, "adatom's_Hirshfeld_moment_muB": 2.58, "cell's_moment_muB": 3.0, "highest_filled_and_lowest_empty_level_at_the_sampled_k_points_from_the_vacuum_eV": {"r²SCAN+rVV10": [-4.75, -3.88]}, "atoms_around_the_adatom_A": "V 0.00 0.00 0.00; H -0.40 -1.72 0.70; Ge -2.54 0.25 0.00; Ge 1.70 -0.98 -1.71; Ge 2.52 0.78 0.07; Ge 0.35 -2.63 -0.43; Ge -1.30 1.72 -1.62; Ge 0.66 2.65 -0.33; Ge 0.11 0.30 -3.10; H 0.21 3.21 1.03; H 1.25 -3.48 0.47; H -3.55 1.30 0.54"}, "other site 2": {"energy_over_the_lowest_site_eV": 0.712, "nearest_neighbours_A": "1 H at 1.67, 1 H at 2.18, 1 Ge at 2.62, 1 Ge at 2.76, 1 Ge at 2.80, 1 Ge at 2.88", "height_over_the_clean_slab's_outermost_atom_A": -1.4, "most_displaced_atom_of_the_slab": "H, by 3.19 Å, with its neighbours 1 V at 1.67 Å", "adatom's_Bader_charge_e": 1.07, "adatom's_Hirshfeld_moment_muB": 2.67, "cell's_moment_muB": 3.0, "highest_filled_and_lowest_empty_level_at_the_sampled_k_points_from_the_vacuum_eV": {"r²SCAN+rVV10": [-4.84, -3.78]}, "atoms_around_the_adatom_A": "V 0.00 0.00 0.00; H -0.97 -1.14 0.75; H 1.64 -0.85 1.16; Ge -1.35 2.22 0.31; Ge 2.33 -1.46 -0.15; Ge -2.44 0.51 -1.26; Ge 0.43 -2.53 -1.32; Ge -1.02 -0.99 -2.64; Ge 0.30 3.26 -1.28; Ge 3.37 0.38 -1.37; Ge 1.84 1.86 -2.62; Ge 0.44 0.42 -4.07"}, "other site 3": {"energy_over_the_lowest_site_eV": 0.761, "nearest_neighbours_A": "2 Ge at 2.50, 2 Ge at 2.69, 2 Ge at 2.84", "height_over_the_clean_slab's_outermost_atom_A": -1.01, "most_displaced_atom_of_the_slab": "H, by 1.80 Å, with its neighbours 1 Ge at 1.55 Å", "adatom's_Bader_charge_e": 1.0, "adatom's_Hirshfeld_moment_muB": 2.66, "cell's_moment_muB": 3.0, "highest_filled_and_lowest_empty_level_at_the_sampled_k_points_from_the_vacuum_eV": {"r²SCAN+rVV10": [-4.45, -3.71]}, "atoms_around_the_adatom_A": "V 0.00 0.00 0.00; Ge 2.48 -0.32 -0.12; Ge -0.33 2.48 -0.12; Ge -1.73 1.13 -1.72; Ge 1.14 -1.74 -1.72; Ge -2.67 -0.86 -0.46; Ge -0.85 -2.67 -0.46; Ge -0.31 -0.32 -3.15; H -3.08 -0.55 1.00; H -0.55 -3.08 1.00; H 3.50 -1.38 0.38; H -1.39 3.49 0.36"}, "structure with a surface bond to H opened": {"found": "Apart from the search, by a relaxation that began with the atom inside such a bond. Here one Ge–H bond has gone from 1.54 to 3.84 Å, with that H 1.70 Å from the adatom. Any other method relaxed this structure.", "nearest_neighbours_A": "1 H at 1.70, 1 H at 1.93, 1 Ge at 2.57, 1 Ge at 2.76, 1 Ge at 2.78", "height_over_the_clean_slab's_outermost_atom_A": -0.18, "most_displaced_atom_of_the_slab": "H, by 2.92 Å, with its neighbours 1 V at 1.70 Å", "adatom's_Hirshfeld_moment_muB": 2.77, "atoms_around_the_adatom_A": "V 0.00 0.00 0.00; H -0.50 0.32 1.59; H -0.60 -1.83 0.12; Ge 2.33 0.43 -1.00; Ge 0.61 -0.47 -2.65; Ge -0.36 -2.37 -1.40; H -1.10 3.91 0.19; H -3.92 1.09 0.18; Ge -0.98 0.96 -3.87"}}, "clean_surface": {"band_edges_on_a_Γ_centred_2x2_mesh_from_the_vacuum_eV": {"r²SCAN+rVV10": [-4.9, -3.54]}, "the_same_at_the_k_points_of_the_adatom's_runs,_which_can_miss_the_edges": {"r²SCAN+rVV10": [-4.93, -3.54]}}, "free_atom": {"moment_muB": {"r²SCAN+rVV10": 5.0, "rev-vdW-DF2": 5.0, "PBEsol": 5.0}, "has_fractional_occupations_in": ["rev-vdW-DF2", "PBEsol"], "note": "Each is that method's lowest state, while the real atom has 3 unpaired electrons (by ASE's table)."}, "notes_on_the_results": {"doubts": ["The search's lowest site opens no bond of the surface's caps. A separate start, with the atom inside one of the surface's bonds to H, ended with one Ge–H bond open, 0.97 eV higher in r²SCAN+rVV10. That is only a local minimum, and the search itself converged a lower one with such a bond open, 0.44 eV above its lowest site.", "The search in r²SCAN+rVV10 ended with a site or path that DFT hadn't converged and that might change a barrier.", "The search in r²SCAN+rVV10 stopped at its limit of paths or time, with rival routes untraced, so a barrier may be too high, and the direction that is called the easiest is only the easiest that was found.", "In r²SCAN+rVV10 the routes are those of an earlier round of the search. The last round's corrected potential lost one of them, or put its site or top at a point that DFT hadn't converged, within 0.1 eV.", "r²SCAN+rVV10 converged on a lower saddle than the one given, which the search's last paths don't include, so it may have missed a lower route.", "At the lowest site the atom lies within the top layers, with six or more of their atoms around it, so it is no ordinary adatom.", "At the saddle of the hop in the easiest direction one Ge–H bond has gone from 1.54 to 2.46 Å, with that H 1.70 Å from the adatom. So that barrier is of a move that breaks or stretches such a bond, and only the corrected potential says that it's remade afterwards.", "In r²SCAN+rVV10 the spin differs between a site and its saddle. The barrier assumes that it changes freely, and a crossing of the two states elsewhere on the path could lie higher."]}, "run_times": ["r²SCAN+rVV10 relaxation of a clean slab (80 atoms): 104 s on 16 vCPUs (AMD EPYC).", "search for sites and paths on the learned potential PET-OMat-S v1.0.0 (81 atoms): 2,065 s on 8 vCPUs (Intel Xeon).", "r²SCAN+rVV10 single points that steer the search in the DFT code, 138 runs (81 atoms): 14 to 47 s each on one H100.", "search for sites and paths on the learned potential PET-OMat-S v1.0.0, corrected to the DFT points so far, 12 runs (81 atoms): 1,602 to 6,245 s each on 16 vCPUs (AMD EPYC, Intel Xeon).", "r²SCAN+rVV10 points that settle a minimum, and its search for lower states, in the DFT code, 14 runs (81 atoms): 31 to 90 s each on one H100.", "r²SCAN+rVV10 points that settle a saddle, and its search for lower states, in the DFT code, 44 runs (81 atoms): 33 to 275 s each on one H100.", "search for sites between the caps, on the learned potential PET-OMat-S v1.0.0 (81 atoms): 62 s on 16 vCPUs (AMD EPYC).", "search for sites between the caps, on the learned potential PET-MAD-S v1.6.0 (81 atoms): 95 s on 16 vCPUs (Intel Xeon).", "r²SCAN+rVV10 single point of a clean slab, with the search for lower states, in the DFT code (80 atoms): 138 s on 16 vCPUs (AMD EPYC).", "r²SCAN+rVV10 states of a free atom in the DFT code (1 atoms): 96 s on 8 vCPUs (AMD EPYC).", "r²SCAN+rVV10 single point of a clean slab, for its band edges, in the DFT code (80 atoms): 9 s on one H200.", "rev-vdW-DF2 relaxation of a clean slab, 2 runs (80 atoms): 44 to 374 s each on 16 vCPUs (AMD EPYC 9755, Intel Xeon 6975P-C).", "rev-vdW-DF2 points that settle a minimum, and its search for lower states, in the DFT code, 2 runs (81 atoms): 36 to 42 s each on one H100.", "PBEsol relaxation of a clean slab, 2 runs (80 atoms): 28 to 129 s each on 16 vCPUs (Intel Xeon).", "PBEsol points that settle a minimum, and its search for lower states, in the DFT code, 2 runs (81 atoms): 36 to 40 s each on one H100.", "rev-vdW-DF2 single point of a clean slab, with the search for lower states, in the DFT code (80 atoms): 160 s on 16 vCPUs (AMD EPYC).", "rev-vdW-DF2 states of a free atom in the DFT code (1 atoms): 82 s on 8 vCPUs (AMD EPYC).", "rev-vdW-DF2 points that settle a saddle, and its search for lower states, in the DFT code (81 atoms): 67 s on one H100.", "PBEsol single point of a clean slab, with the search for lower states, in the DFT code (80 atoms): 98 s on 16 vCPUs (Intel Xeon).", "PBEsol states of a free atom in the DFT code (1 atoms): 27 s on 8 vCPUs (AMD EPYC).", "PBEsol points that settle a saddle, and its search for lower states, in the DFT code (81 atoms): 59 s on one H100.", "HSE06+D3(BJ) single point of a clean slab, with the search for lower states, in the DFT code (80 atoms): 1,901 s on 32 vCPUs (AMD EPYC 9755).", "HSE06+D3(BJ) states of a free atom in the DFT code (1 atoms): 191 s on 8 vCPUs (Intel Xeon).", "HSE06+D3(BJ) single point of a clean slab, for its band edges, in the DFT code (80 atoms): 112 s on 32 vCPUs (AMD EPYC 9755).", "HSE06+D3(BJ) single points, with the search for lower states, in the DFT code (81 atoms): 140 s on one H100."]}